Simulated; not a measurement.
{"formula": "K2Li2PaSe4", "space_group": "C2/m", "property": "orbital make-up of the electronic states", "method": {"name": "r²SCAN+rVV10, with Löwdin's projections of the states", "program": "our DFT code", "known_error": "In our tests on 61 crystals, our DFT code and VASP agreed within 0.05 eV on a centre and 1 point on a share nine times in ten, but another choice of orbitals often changes a share by 10 to 60% of itself, and typically moves a centre by 0.1 eV, or by 0.3 for an early metal's d and 0.7 for a metal's p."}, "notes": ["Our DFT code projects the states on free atoms' orbitals, made orthogonal by Löwdin's method, and our own script averages over energy, so counts and shares are approximate.", "A shell's centre is the mean energy of the middle 80% of its filled states, over all its element's atoms, and its marks are the means around their 10% and 90% points. Its count includes its share of the bonds, so a formally empty shell has one too.", "Energies are from the valence-band top, and states are counted down to −12 eV, or −17 for K 3p, Pa 6d and Se 4p. A shell may have gaps between its marks, so its centre is a mean and needn't be a level. Weight in a distant band can pull a mark far out, and the centre too.", "In reality the 5f states of Pa are much changed by spin–orbit coupling and by correlation, which are left out, so their figures are only a rough guide.", "The shares of the highest filled and the lowest empty state are means over any states that are degenerate with them. Those within 0.3 eV can differ, since a flatter band nearby can outweigh that state.", "The rest of the states lies in shells that aren't named, such as most elements' outer s, or in no orbital, as between the atoms. Most metals' empty p shells aren't projected on, so their neighbours' counts and shares take in part of that weight.", "The d shell of Pa is wide enough to take in part of the neighbours' states, so its weight in the filled states can be too high.", "These states are calculated without spin–orbit coupling, which would split Se 4p.", "The remaining notes are on the crystal's structure and ground state.", "Few compounds of Pa have been made, so a missing competing phase is likelier than usual.", "A partly filled 5f shell has several states in r²SCAN, and a calculation can end in one that is up to 0.1 eV per atom above the lowest, with another gap and another ranking of the magnetic orders.", "r²SCAN puts the filled 5f levels of protactinium too high and the empty ones too low, so the real gap may be much wider than r²SCAN's.", "With spin–orbit coupling a gap in r²SCAN+rVV10 is usually too narrow, so it needn't be nearer the real one than the gap without.", "r²SCAN+rVV10 can choose the wrong magnetic order, or give one to a crystal that really has none."], "caution": "The crystal's structure or ground state is in some doubt; see the notes after the results.", "structure": {"cell": {"a": 15.361, "b": 4.246, "c": 7.719, "beta": 110.54}, "sites": [["K", "4i", 0.1384, 0, 0.5634], ["Li", "4i", 0.3169, 0, 0.0101], ["Pa", "2a", 0, 0, 0], ["Se", "4i", 0.1979, 0, 0.1778], ["Se", "4i", 0.4833, 0, 0.2401]], "relaxed_in": "r²SCAN+rVV10", "starting_structure": "a calculated one from the Alexandria database"}, "values": {"filled_shells": {"K 3p": {"electrons_per_atom": 6.0, "centre_eV": -14.76, "lower_mark_eV": -14.8, "upper_mark_eV": -14.7}, "Pa 6d": {"electrons_per_atom": 2.4, "centre_eV": null, "lower_mark_eV": null, "upper_mark_eV": -2.7}, "Pa 5f": {"electrons_per_atom": 1.8, "centre_eV": -1.01, "lower_mark_eV": -2.8, "upper_mark_eV": 0.0}, "Se 4p": {"electrons_per_atom": 4.9, "centre_eV": -2.89, "lower_mark_eV": -4.0, "upper_mark_eV": -2.0}}, "shares_within_0.3_eV_of_the_valence_band_top_percent": {"Pa 5f": 99, "Se 4p": 1}, "shares_within_0.3_eV_of_the_conduction_band_bottom_percent": {"Pa 5f": 78, "Pa 6d": 12, "Se 4p": 5, "the rest": 5}, "shares_of_the_highest_filled_state_percent": {"Pa 5f": 99, "Se 4p": 1}, "shares_of_the_lowest_empty_state_percent": {"Pa 5f": 75, "Pa 6d": 18, "Se 4p": 4, "the rest": 4}}, "ground_state": {"method": "r²SCAN+rVV10", "program": "our DFT code", "energy_above_hull_meV_per_atom": 3, "magnetic_order": "antiferromagnetic"}, "notes_on_the_results": {"notes": ["Part of Pa 6d lies far down, among the s bands, which pull its lower mark down to −13.0 eV, and can pull its centre too, which comes out at −4.72 eV, so neither is given as a value.", "The highest energy at which K 3p holds most of the states is −14.64 eV, and the next band begins 1.00 eV above that.", "The remaining notes are on the crystal's structure and ground state.", "The ground state's moments on protactinium are the spins alone, without the orbital moments that spin–orbit coupling brings. The real moments on protactinium, and their order, may be quite different, or they may vanish."]}, "run_times": {"this_property": ["Our DFT code, r²SCAN+rVV10 single point with density of states (18 atoms, 4×4×4 k-mesh, 8×8×8 k-mesh for the density of states, spin-polarised): 5.9 min on 16 vCPUs (Intel Xeon)."]}}